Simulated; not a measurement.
{"material": "amorphous Ge₆Se₆₀Te₃₄", "nominal_atomic_percent": {"Ge": 6.0, "Se": 60.0, "Te": 34.0}, "how_its_cells_were_made": "A learned potential (a NEP) cooled 6 melts of about 100 atoms (starting temperature 1200 K) at 0.7 K/ps, under 0.3 GPa, and another, PET-MAD, annealed them. VASP, in r²SCAN+rVV10 without spin, then relaxed each glass's atoms and volume at 0 K. The melts were cooled under a load, which was chosen to bring six trial glasses near their measured densities. So fast a quench leaves more disorder than a real glass has, and the composition may really crystallise or unmix.", "cell": "Number 5 of 6. One cell's values scatter about the glass's.", "atoms_in_the_cell": {"Ge": 6, "Se": 60, "Te": 34}, "structure": {"method": "A learned potential's quench, last relaxed in r²SCAN+rVV10 by our DFT code.", "cubic_cell_side_angstrom": 14.863, "positions_angstrom": {"Ge": [[6.55, 10.59, 6.13], [12.08, 11.65, 13.68], [0.54, 9.43, 9.91], [9.77, 12.1, 6.79], [2.94, 7.37, 2.62], [13.94, 1.92, 12.12]], "Se": [[12.48, 4.58, 9.97], [11.97, 14.02, 13.93], [3.05, 1.68, 1.52], [3.0, 3.77, 7.57], [13.55, 8.21, 10.7], [2.31, 9.73, 11.47], [9.83, 14.32, 5.86], [11.29, 6.98, 5.62], [6.43, 1.07, 8.96], [11.09, 13.55, 2.76], [11.42, 11.21, 11.47], [1.4, 1.23, 5.74], [1.92, 8.11, 4.69], [11.57, 11.82, 8.27], [10.68, 5.39, 11.3], [13.27, 4.24, 0.14], [5.4, 7.14, 9.73], [0.55, 3.72, 11.64], [0.81, 2.91, 7.29], [11.87, 2.55, 8.97], [9.66, 12.49, 1.24], [5.93, 3.43, 6.15], [7.52, 9.31, 13.09], [12.06, 0.05, 6.19], [1.26, 6.62, 1.17], [14.39, 11.17, 13.52], [2.33, 4.3, 4.18], [13.33, 6.21, 13.78], [7.11, 8.26, 6.54], [7.49, 7.01, 0.7], [4.23, 11.09, 6.03], [1.58, 3.43, 2.15], [0.56, 0.59, 13.49], [10.75, 10.55, 0.5], [11.29, 7.35, 14.43], [10.03, 8.85, 9.35], [7.74, 11.17, 4.15], [11.82, 4.76, 6.32], [8.76, 1.72, 8.97], [9.8, 10.42, 5.09], [3.17, 13.6, 3.72], [6.36, 7.72, 2.71], [12.83, 8.97, 2.89], [4.14, 13.81, 13.43], [5.31, 3.02, 12.76], [7.77, 0.0, 14.26], [1.41, 8.39, 7.92], [2.51, 14.34, 9.58], [14.86, 6.56, 7.56], [14.72, 11.63, 9.22], [4.26, 5.58, 3.51], [2.04, 14.42, 1.86], [4.53, 9.02, 1.95], [6.23, 1.16, 0.75], [4.68, 4.45, 14.56], [1.68, 10.54, 1.62], [5.25, 12.85, 2.88], [3.81, 3.63, 9.78], [9.86, 2.83, 1.4], [3.81, 10.6, 8.31]], "Te": [[7.44, 12.3, 7.9], [0.73, 13.8, 6.68], [9.24, 12.51, 11.47], [6.71, 0.11, 3.01], [11.13, 1.93, 3.44], [8.53, 5.51, 4.05], [14.85, 9.0, 0.21], [0.68, 13.25, 11.06], [11.24, 7.11, 2.07], [2.0, 8.0, 13.37], [7.39, 10.56, 10.83], [12.87, 10.17, 6.73], [8.44, 4.0, 6.36], [11.87, 2.7, 13.54], [6.76, 11.01, 14.85], [13.19, 14.06, 1.28], [4.96, 7.15, 7.15], [12.26, 7.83, 8.42], [2.0, 2.75, 13.6], [13.56, 13.22, 4.87], [4.36, 12.6, 9.8], [13.84, 7.53, 4.99], [5.65, 6.73, 13.85], [13.38, 0.52, 10.01], [7.73, 3.92, 12.29], [5.98, 0.92, 6.5], [12.94, 3.77, 4.26], [8.93, 1.56, 11.51], [9.08, 6.51, 9.65], [7.61, 3.5, 2.4], [6.26, 14.48, 12.18], [3.31, 6.01, 10.55], [4.21, 11.3, 13.95], [1.04, 10.45, 4.02]]}}, "density": {"method": "The volume that VASP's r²SCAN+rVV10 gave after the learned potential's quench.", "known_error": "It was about 4% under the measured density in 32 chalcogenide glasses and films.", "g_per_cm3": 4.81}, "thermal_conductivity": {"method": "Calculated by the harmonic theory of Allen and Feldman, in r²SCAN+rVV10 without spin, by our plane-wave PAW DFT code. That relaxed the cell's atoms again at its volume, to 0.003 eV/Å, and found its force constants by perturbation theory, at 300 eV and Γ. They were interpolated to 4×4×4 wavevectors, with the long-ranged forces of the Born charges. A mode's diffusivity sums its couplings to the others by the heat flux, and we gave that sum's delta function a Gaussian's standard deviation of 0.3 meV, which is four spacings of the lower half of the modes. The modes have Bose–Einstein statistics, and the structure is frozen at every temperature. Anharmonicity, the long free paths of sound waves, any electrons' heat and a film's interfaces are left out.", "known_error": "It usually reads low, and it failed its check on changes. For about 35 chalcogenide glasses and films at room temperature, it gave a median of about 0.75 of the measured value, and 0.6 to 1.15 for eight in ten. Most bulk selenides read about 0.7, as did Ge₂Sb₂Te₅, the best-measured film, while one laboratory's films and two Te-rich glasses mostly read high. It followed the changes among bulk Ge–Ga–Se glasses, but among like tellurides it did worse than assuming none. Other temperatures are unchecked, and many such glasses soften or crystallise below 600 K.", "cautions": ["Some of these results are doubtful; see the notes after them."], "at_300_k_w_per_m_k": 0.123, "along_x_y_and_z_at_300_k_w_per_m_k": [0.117, 0.124, 0.129], "by_temperature_w_per_m_k": {"100 K": 0.116, "150 K": 0.12, "200 K": 0.122, "250 K": 0.123, "300 K": 0.123, "400 K": 0.124, "500 K": 0.124, "600 K": 0.124}, "notes_on_the_results": {"cautions": ["In this cell, some interpolated modes away from Γ are imaginary, and are left out."]}}, "dielectric_response": {"method": "Perturbation theory in r²SCAN+rVV10 by our DFT code, on one shifted k-point, with the ions' part from the harmonic modes at Γ. One soft mode can dominate that part in a cell.", "known_error": "These weren't checked against measurements, and defect levels in a quenched cell's gap can inflate them. In 99 chalcogenide cells the electronic constant was a median 6% above that of a method in VASP, and the static one 9%. In this cell, the program warned that the k-points may be too few for this response.", "electronic_dielectric_constant": 10.0, "static_dielectric_constant": 15.8, "mean_born_charges_e": {"Ge": 2.43, "Se": -0.65, "Te": 0.72}}, "run_times": ["r²SCAN+rVV10 relaxation, perturbation theory with a field and Allen–Feldman sums in our DFT code (100 atoms): 2,959 s on 16 vCPUs (AMD EPYC)."]}